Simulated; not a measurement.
{"material": "amorphous Dy₀.₉Al₀.₁O₁.₅ on GaN", "family": "amorphous insulators on GaN and silicon carbide", "design": {"channel": "GaN", "host": "Dy", "guest": "Al", "share": 0.1, "nitrogen": 0}, "what": "one cell of amorphous Dy₀.₉Al₀.₁O₁.₅", "formula": "Al4Dy36O60", "method": "Quenched from the melt with the learned potential PET-MAD, which also gave the vibrations, and relaxed with its cell in r²SCAN (our DFT code). The gap with vibrations is from one snapshot, so its difference from the gap at rest is noisy. A gap is at Γ. It passes over one filled level for every 20 anions, and up to as many empty ones that are spread over fewer than ten atoms. The optical permittivity is from r²SCAN in VASP.", "check_against_measurements": {"summary": "Barriers for holes were compared with 18 photoemission values from three groups, mostly of simple oxides on GaN. A change of insulator within one group's values was 0.63 eV off, against 1.03 eV for predicting no change, but among the metal oxides alone it was hardly better than predicting no change. Barriers for electrons failed the same check (1.6 eV off, no better than no change), and oxynitrides, the interface's own dipole and the other properties are unchecked.", "properties": {"barrier for holes": {"bar": "missed, with an error in a change of 0.63 eV, where 0.5 was allowed and predicting no change gives 1.03", "least_change_taken_as_resolved": "0.65 eV"}}, "failed": {"barrier for electrons": "an error in a change of 1.63 eV, against a bar of 0.50 and 1.60 for predicting no change"}}, "known_limit": "Against 12 measured cases on GaN and SiC, ten of this method's conduction edges were within about 0.8 eV, as often high as low. MgO's was about 3 eV too low, and that of an oxide of Al and Ti 1.5 eV too high. So a change in the barrier for electrons between insulators was no better than predicting none. Where our DFT code holds a lanthanide's 4f shell in the core, it uses pslibrary's PAW files with an added f projector. That projector was set by agreement with VASP, so a repeat in VASP isn't wholly independent.", "caveats": ["The learned potential treated Dy as Y. DFT has Dy with its 4f shell in the core, so the edges leave out any 4f levels.", "By our own rule, a cell is partly crystallised if its cations' strongest Bragg peak is over half a perfect crystal's. Glassy ones have 0.15 to 0.4 of it, and some lie between.", "The hybrid's gaps of these glasses can miss those of real films by about 2 eV either way. Silica's is 9.9 eV against a measured 8.9 (Afanas'ev and Stesmans, 2000), and MgO's barriers on GaN are 2.3 eV for holes and 0.1 for electrons, against a measured 1.2 and 2.8 (Supardan and colleagues, 2019)."], "quench_ps": 14.1, "partly_crystallised": false, "density_g_cm3": 7.602, "optical_permittivity_zz": 3.655, "gap_ev": {"r2scan": 3.702, "hse06": 4.713, "dielectric_dependent_pbe0": 5.66, "dielectric_dependent_pbe0_with_vibrations": 5.47}, "cations": {"Al": {"anions_around": 4.0, "median_bond_angstrom": 1.757}, "Dy": {"anions_around": 6.194, "median_bond_angstrom": 2.27}}, "largest_force_left_ev_angstrom": 0.037, "structure_from_learned_potential": {"lattice_angstrom": [[11.515, 0.0, 0.0], [0.0, 11.515, 0.0], [0.0, 0.0, 11.515]], "sites_fractional": [["Dy", 0.6467, 0.7746, 0.4623], ["Dy", 0.3338, 0.5496, 0.0993], ["O", 0.8814, 0.3902, 0.6043], ["Al", 0.5839, 0.5958, 0.2929], ["Dy", 0.8697, 0.6214, 0.1916], ["O", 0.0633, 0.6265, 0.6634], ["Dy", 0.8926, 0.4944, 0.7677], ["Dy", 0.6105, 0.4154, 0.1092], ["O", 0.1254, 0.0063, 0.1754], ["O", 0.2591, 0.9975, 0.6807], ["Dy", 0.6796, 0.0712, 0.2176], ["O", 0.5509, 0.1111, 0.3517], ["Dy", 0.1577, 0.9269, 0.8326], ["Dy", 0.2796, 0.0614, 0.0667], ["O", 0.7604, 0.1422, 0.6177], ["O", 0.3593, 0.2279, 0.0247], ["O", 0.9618, 0.7884, 0.2163], ["Dy", 0.5736, 0.0085, 0.9052], ["O", 0.1467, 0.0879, 0.9327], ["O", 0.5314, 0.7054, 0.6401], ["Dy", 0.3921, 0.8491, 0.6494], ["Dy", 0.6387, 0.2948, 0.699], ["Dy", 0.6254, 0.0326, 0.5373], ["O", 0.0131, 0.2446, 0.1191], ["O", 0.6523, 0.1707, 0.8566], ["O", 0.8409, 0.4356, 0.0852], ["O", 0.2948, 0.5739, 0.6854], ["O", 0.9162, 0.4949, 0.326], ["Dy", 0.0733, 0.21, 0.8064], ["O", 0.7839, 0.656, 0.5095], ["Dy", 0.1826, 0.6206, 0.8367], ["O", 0.4649, 0.4466, 0.0025], ["Al", 0.3516, 0.2892, 0.1673], ["O", 0.2449, 0.2627, 0.7469], ["Al", 0.1941, 0.6325, 0.5834], ["Dy", 0.0483, 0.4343, 0.028], ["Dy", 0.9021, 0.7602, 0.919], ["Dy", 0.9164, 0.7493, 0.6099], ["O", 0.005, 0.595, 0.904], ["Dy", 0.9867, 0.0529, 0.0558], ["O", 0.7199, 0.943, 0.3819], ["O", 0.2865, 0.7862, 0.8023], ["Dy", 0.8437, 0.0191, 0.7426], ["Dy", 0.1242, 0.1609, 0.3005], ["Dy", 0.3621, 0.3543, 0.8758], ["Dy", 0.6168, 0.7696, 0.0939], ["O", 0.7493, 0.9071, 0.8754], ["O", 0.4745, 0.8949, 0.4754], ["O", 0.5388, 0.9536, 0.7211], ["O", 0.4772, 0.3883, 0.7326], ["O", 0.5948, 0.96, 0.095], ["O", 0.7751, 0.6976, 0.04], ["O", 0.2227, 0.5598, 0.4555], ["O", 0.0018, 0.0705, 0.416], ["O", 0.7389, 0.4005, 0.8242], ["O", 0.5247, 0.774, 0.92], ["O", 0.2441, 0.7773, 0.5422], ["Dy", 0.4669, 0.5313, 0.6076], ["Dy", 0.331, 0.1615, 0.6213], ["O", 0.8632, 0.0541, 0.1968], ["O", 0.9963, 0.8854, 0.7356], ["Dy", 0.8003, 0.272, 0.9461], ["O", 0.7051, 0.2447, 0.124], ["O", 0.5107, 0.1891, 0.568], ["O", 0.2367, 0.3917, 0.186], ["O", 0.0027, 0.8407, 0.4755], ["Dy", 0.9153, 0.2205, 0.5157], ["Dy", 0.9054, 0.9229, 0.3343], ["O", 0.0519, 0.5767, 0.1484], ["O", 0.6125, 0.4193, 0.5371], ["O", 0.769, 0.2667, 0.3905], ["O", 0.2801, 0.7116, 0.0108], ["O", 0.0558, 0.8598, 0.9841], ["O", 0.3684, 0.9504, 0.9482], ["O", 0.6661, 0.468, 0.2935], ["O", 0.3112, 0.1574, 0.2359], ["O", 0.8171, 0.676, 0.7678], ["O", 0.6845, 0.712, 0.2784], ["Dy", 0.3315, 0.7223, 0.3777], ["Dy", 0.578, 0.297, 0.3914], ["O", 0.224, 0.471, 0.9426], ["O", 0.0356, 0.3073, 0.3708], ["O", 0.7473, 0.8772, 0.6177], ["O", 0.4774, 0.344, 0.2321], ["Dy", 0.3844, 0.0171, 0.3514], ["O", 0.5132, 0.6114, 0.1598], ["Dy", 0.7875, 0.4774, 0.4646], ["Dy", 0.1067, 0.9757, 0.5485], ["Dy", 0.6556, 0.7777, 0.7636], ["Al", 0.3749, 0.7995, 0.9288], ["O", 0.9082, 0.1217, 0.8911], ["O", 0.9749, 0.354, 0.8698], ["O", 0.2429, 0.6405, 0.2418], ["O", 0.2451, 0.0954, 0.4604], ["Dy", 0.8719, 0.3152, 0.2333], ["O", 0.0111, 0.1167, 0.6552], ["O", 0.3099, 0.873, 0.2575], ["Dy", 0.1414, 0.7858, 0.1532], ["Dy", 0.1191, 0.4893, 0.3141], ["O", 0.4994, 0.6285, 0.4145]]}, "structure_after_r2scan": {"lattice_angstrom": [[11.149, -0.103, 0.094], [-0.103, 11.549, 0.242], [0.094, 0.242, 11.744]], "sites_fractional": [["Dy", 0.6446, 0.7755, 0.463], ["Dy", 0.3362, 0.5475, 0.1], ["O", 0.8561, 0.3835, 0.613], ["Al", 0.5886, 0.6001, 0.2908], ["Dy", 0.8749, 0.6264, 0.1947], ["O", 0.0513, 0.6112, 0.6645], ["Dy", 0.8903, 0.495, 0.7712], ["Dy", 0.6215, 0.4292, 0.1055], ["O", 0.1284, 0.0103, 0.174], ["O", 0.2578, 0.9956, 0.6739], ["Dy", 0.6715, 0.0708, 0.2138], ["O", 0.5476, 0.1123, 0.354], ["Dy", 0.1618, 0.9339, 0.8356], ["Dy", 0.2876, 0.0642, 0.064], ["O", 0.7615, 0.1387, 0.6124], ["O", 0.3656, 0.2349, 0.0218], ["O", 0.9758, 0.7815, 0.2355], ["Dy", 0.571, 0.0008, 0.8984], ["O", 0.1527, 0.0926, 0.9327], ["O", 0.5262, 0.7018, 0.6373], ["Dy", 0.3854, 0.8448, 0.6448], ["Dy", 0.6553, 0.2987, 0.6893], ["Dy", 0.624, 0.0322, 0.5348], ["O", 0.0036, 0.2407, 0.1278], ["O", 0.6689, 0.1566, 0.8424], ["O", 0.8417, 0.4473, 0.0902], ["O", 0.2877, 0.5557, 0.6956], ["O", 0.9219, 0.4978, 0.3286], ["Dy", 0.0752, 0.2151, 0.8072], ["O", 0.7867, 0.6582, 0.5114], ["Dy", 0.1816, 0.6191, 0.8394], ["O", 0.4729, 0.4569, 0.9975], ["Al", 0.3562, 0.2901, 0.1619], ["O", 0.2556, 0.2617, 0.7488], ["Al", 0.1895, 0.6118, 0.5889], ["Dy", 0.0445, 0.4361, 0.0323], ["Dy", 0.9013, 0.762, 0.9131], ["Dy", 0.9148, 0.7523, 0.6149], ["O", 0.9996, 0.5943, 0.9049], ["Dy", 0.9875, 0.043, 0.054], ["O", 0.7169, 0.9447, 0.3846], ["O", 0.2845, 0.7854, 0.8043], ["Dy", 0.8374, 0.0243, 0.7464], ["Dy", 0.1202, 0.1684, 0.2881], ["Dy", 0.369, 0.3648, 0.8726], ["Dy", 0.6191, 0.7785, 0.0954], ["O", 0.7442, 0.9017, 0.8741], ["O", 0.4688, 0.8931, 0.4747], ["O", 0.5356, 0.9492, 0.7185], ["O", 0.4919, 0.3932, 0.7307], ["O", 0.5804, 0.9679, 0.0923], ["O", 0.7807, 0.7056, 0.0462], ["O", 0.2275, 0.5428, 0.4648], ["O", 0.9923, 0.0772, 0.4104], ["O", 0.7353, 0.3938, 0.8339], ["O", 0.526, 0.7789, 0.9241], ["O", 0.2445, 0.7552, 0.548], ["Dy", 0.4619, 0.5276, 0.6025], ["Dy", 0.3296, 0.1648, 0.617], ["O", 0.8503, 0.0221, 0.1812], ["O", 0.994, 0.8873, 0.7406], ["Dy", 0.7984, 0.2612, 0.9475], ["O", 0.7069, 0.2473, 0.1262], ["O", 0.5131, 0.192, 0.5657], ["O", 0.2339, 0.386, 0.1852], ["O", 0.0045, 0.8491, 0.482], ["Dy", 0.9154, 0.2248, 0.5129], ["Dy", 0.9062, 0.9208, 0.3349], ["O", 0.0612, 0.5803, 0.1446], ["O", 0.6065, 0.4199, 0.5267], ["O", 0.7661, 0.2696, 0.3923], ["O", 0.2789, 0.7082, 0.0131], ["O", 0.0547, 0.8616, 0.9875], ["O", 0.3591, 0.9489, 0.941], ["O", 0.6752, 0.4749, 0.2903], ["O", 0.3151, 0.1563, 0.2301], ["O", 0.8106, 0.6733, 0.7712], ["O", 0.6888, 0.7209, 0.278], ["Dy", 0.3319, 0.7194, 0.3833], ["Dy", 0.5734, 0.2984, 0.3884], ["O", 0.2258, 0.4722, 0.9466], ["O", 0.0367, 0.3104, 0.3698], ["O", 0.7459, 0.8749, 0.6184], ["O", 0.4805, 0.3515, 0.2258], ["Dy", 0.3769, 0.0166, 0.3515], ["O", 0.5201, 0.6135, 0.1583], ["Dy", 0.7864, 0.4832, 0.4655], ["Dy", 0.0981, 0.9897, 0.5512], ["Dy", 0.6477, 0.7748, 0.7615], ["Al", 0.3722, 0.7993, 0.9283], ["O", 0.9129, 0.1177, 0.8905], ["O", 0.9765, 0.3546, 0.8749], ["O", 0.253, 0.6343, 0.2478], ["O", 0.2424, 0.1017, 0.4573], ["Dy", 0.868, 0.3261, 0.2374], ["O", 0.0137, 0.1269, 0.6553], ["O", 0.3099, 0.8684, 0.2609], ["Dy", 0.1503, 0.7811, 0.1556], ["Dy", 0.1248, 0.4884, 0.3153], ["O", 0.5035, 0.6292, 0.4125]]}, "run_times": ["r²SCAN and HSE06 on the channel's crystal in our DFT code (4 atoms): 11 s on 16 vCPUs (Intel Xeon).", "melt, quench and vibrations of the glass with PET-MAD, 6 runs (100 atoms): 1,409 to 1,731 s each on 4 vCPUs (AMD EPYC).", "r²SCAN relaxation of the glass in our DFT code, 6 runs (100 atoms): 188 to 590 s each on 16 vCPUs (Intel Xeon).", "levels of the glass in our DFT code, once with HSE06 and twice with dielectric-dependent PBE0, 6 runs (100 atoms): 332 to 655 s each on 16 vCPUs (Intel Xeon).", "melt and quench of the insulator on the channel with PET-MAD, 10 runs (282 atoms): 509 to 1,681 s each on 16 vCPUs (AMD EPYC, Intel Xeon).", "r²SCAN relaxation of the stack in our DFT code, 10 runs (372 atoms): 455 to 1,634 s each on 16 vCPUs (Intel Xeon)."]}